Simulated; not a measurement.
{"reaction": "[Sc(nPr)3]2 → 2 Sc(nPr)3", "what": "Splitting the dimer of tripropylscandium, in the gas", "ligands": {"nPr": "propyl"}, "about": "Each species is calculated as one uncharged molecule in vacuum, in its lowest form found, whatever its form in a real solid, liquid or vapour. Molecules are chosen to fill series, and some have never been made.", "series": ["Splitting the dimer of M(nPr)3, in the gas", "Splitting the dimer of ScZ3, in the gas"], "method": {"program": "The DFT code, in Gaussian basis sets, with all electrons and scalar relativity (X2C).", "structures": "Shapes, conformers and spins were searched with the learned potential OrbMol-v2. The lowest few of each spin were then relaxed in PBE0-D3(BJ), which also gave the harmonic vibrations. That used x2c-TZVPPall on C and H, and the energies' basis on other atoms.", "energies": "Single points on those structures, each with a search for lower electronic states, in x2c-TZVPPall (quadruple zeta from K on) with added diffuse functions, and with no counterpoise correction. Open shells are unrestricted, and so is a singlet where that lowers it. Each species has the spin that is lowest in ωB97M-V, which is the main method. ωB97M(2) is a double hybrid.", "thermal_terms": "An ideal gas at 1 bar, of rigid rotors with PBE0-D3(BJ)'s unscaled harmonic vibrations. The entropy of modes under about 100 cm⁻¹ is damped by Grimme's formula. Only one conformer counts, so entropies and free energies of floppy molecules are rough. All the methods share these terms, and the spin–orbit shift.", "charges_and_bond_orders": "Intrinsic charges and spin populations come from the DFT code's own form of intrinsic atomic orbitals, and bond orders are Wiberg–Mayer indices in similar orbitals.", "spin_orbit_coupling": "Only degenerate radicals' first-order lowering is counted, from their PBE0 orbitals, or for a free atom from the DFT code's built-in PBE atom."}, "check_against_measurements": "This reaction counts as unchecked, as the check had too few cases like it. On 20 measured enthalpies of splitting dimers (halides of Li, Na, K, Al, Ga, In, Sn and Fe, and Al2Me6), ωB97M-V is off by a mean of 5 kJ/mol (3.1%), and passes the marks that were set beforehand.", "check_of_the_search": "Of 139 random reactions that were searched again, with 2.5 times the effort and other random starts, 0 of 263 species and 2 of 32 saddles came out over 4 kJ/mol lower. The largest fall in a barrier was 41 kJ/mol (13%). The reaction enthalpies moved by a mean of 0.1 kJ/mol (0.04%). That leaves out 1 whose repeat hadn't ended.", "products_less_reactants": {"enthalpy_at_298_K_kJ_per_mol": {"ωB97M-V": 185.4, "PBE0-D3(BJ)": 188.7, "r²SCAN-D4": 175.6, "ωB97M(2)": 195.1}, "agreement": "The 4 values agree on its sign. They span 20 kJ/mol, or 11% of ωB97M-V's.", "its_parts_kJ_per_mol": {"ωB97M-V electronic energy": 196.4, "spin–orbit shift": 0.0, "PBE0-D3(BJ) zero-point energy": -5.1, "heating to 298 K": -5.9}, "PBE0-D3(BJ)_entropy_at_298_K_J_per_mol_K": 162, "ωB97M-V_Gibbs_energy_at_1_bar_kJ_per_mol": {"298 K": 137, "500 K": 98, "700 K": 58}, "D3(BJ)_dispersion's_part_of_PBE0's_value_kJ_per_mol": 20.2}, "ceilings_on_the_rate": {"method": "A rough ceiling, as no path was searched: the equilibrium constant, times the rate at which the two products would rejoin if every collision of hard spheres 5 Å across did so, and at most kT/h. A barrier to rejoining, a change of spin or the need to line up makes the real rate lower, perhaps by powers of ten. It's the forward rate alone, in the high-pressure limit, so a small molecule at a reactor's pressure can be far slower, and a surface far faster. The rates aren't checked against measurements, and an error of 10 kJ/mol changes one 8-fold at 300 °C. The methods share their entropies, whose error can be tenfold too, and isn't in the spread.", "200 °C": {"log10_of_the_rate_per_s": {"ωB97M-V": -2.1, "PBE0-D3(BJ)": -2.5, "r²SCAN-D4": -1.0, "ωB97M(2)": -3.2}, "spread_across_methods_in_powers_of_ten": 2.2, "in_ωB97M-V": {"set_by": "the products' parting", "ΔH_kJ_per_mol": 183, "log10_of_the_prefactor_of_exp(−ΔH/RT)_per_s": 18.1}}, "300 °C": {"log10_of_the_rate_per_s": {"ωB97M-V": 1.6, "PBE0-D3(BJ)": 1.3, "r²SCAN-D4": 2.5, "ωB97M(2)": 0.8}, "spread_across_methods_in_powers_of_ten": 1.8, "in_ωB97M-V": {"set_by": "the products' parting", "ΔH_kJ_per_mol": 182, "log10_of_the_prefactor_of_exp(−ΔH/RT)_per_s": 18.2}}, "400 °C": {"log10_of_the_rate_per_s": {"ωB97M-V": 4.3, "PBE0-D3(BJ)": 4.0, "r²SCAN-D4": 5.0, "ωB97M(2)": 3.5}, "spread_across_methods_in_powers_of_ten": 1.5, "in_ωB97M-V": {"set_by": "the products' parting", "ΔH_kJ_per_mol": 181, "log10_of_the_prefactor_of_exp(−ΔH/RT)_per_s": 18.3}}}, "species": [{"species": "[Sc(nPr)3]2", "name": "tripropylscandium dimer", "formula": "C18H42Sc2", "spin": "singlet", "starts_relaxed": {"by the learned potential": 96, "by DFT, until clearly higher": 4}, "in_PBE0-D3(BJ)": {"bonds_to_the_centre": [{"ligand": "nPr", "count": 4, "distances_Å": {"Sc–C": 2.197}, "bond_order": 0.75, "relaxed_force_constant_N_per_m": 149, "ligand's_intrinsic_charge_e": -0.46}, {"ligand": "nPr", "count": 2, "binds": "bridging", "distances_Å": {"Sc–C": [2.296, 2.364]}, "sum_of_those_bonds'_orders": 0.82, "ligand's_intrinsic_charge_e": -0.34}], "angles_degrees": {"C–Sc–C": [98, 104, 106, 112, 115, 119]}, "distance_between_the_centres_Å": 3.071, "bond_order_between_the_centres": 0.1, "centre's_charge_e": {"intrinsic": 1.28, "Bader": 1.87}, "dipole_moment_D": 0.03, "highest_filled_level_eV": -5.97, "orbital_gap_eV": 5.18, "zero_point_energy_kJ_per_mol": 1447.6, "entropy_at_298_K_J_per_mol_K": 874, "strongest_harmonic_infrared_bands_[cm⁻¹,km/mol]": [[514, 124], [2960, 195], [3032, 311], [3049, 142], [3106, 234]], "atoms_Å": "Sc 0.000 0.000 0.000; C 2.632 -3.459 -0.882; C 1.435 -2.538 -0.681; C 1.731 -1.050 -0.854; H 2.370 -4.512 -0.746; H 3.426 -3.214 -0.173; H 3.042 -3.338 -1.887; H 1.022 -2.739 0.321; H 0.641 -2.843 -1.375; H 1.973 -0.825 -1.899; H 2.628 -0.782 -0.275; C -2.664 -0.895 -2.830; C -1.698 -0.559 -1.706; C -2.017 -1.181 -0.352; H -3.671 -0.562 -2.574; H -2.371 -0.417 -3.767; H -2.698 -1.974 -2.989; H -0.689 -0.871 -2.040; H -1.658 0.542 -1.613; H -2.052 -2.278 -0.466; H -3.034 -0.865 -0.062; C 0.586 4.179 -1.757; C 0.402 2.671 -1.638; C 0.018 2.190 -0.242; H 1.373 4.524 -1.082; H -0.333 4.702 -1.480; H 0.856 4.483 -2.772; H 1.327 2.180 -1.964; H -0.359 2.359 -2.365; H -0.931 2.653 0.067; H 0.764 2.562 0.481; Sc -1.819 -1.586 1.900; C -4.491 1.847 2.863; C -3.288 0.949 2.603; C -3.556 -0.547 2.759; H -4.249 2.906 2.738; H -5.306 1.603 2.176; H -4.865 1.700 3.878; H -2.912 1.171 1.591; H -2.475 1.254 3.275; H -3.786 -0.788 3.804; H -4.454 -0.823 2.186; C 0.836 -0.675 4.734; C -0.126 -1.018 3.609; C 0.191 -0.394 2.255; H 1.846 -1.000 4.480; H 0.546 -1.154 5.671; H 0.862 0.404 4.893; H -1.138 -0.713 3.941; H -0.157 -2.120 3.516; H 0.215 0.703 2.367; H 1.212 -0.700 1.969; C -2.393 -5.764 3.658; C -2.229 -4.255 3.534; C -1.826 -3.776 2.141; H -3.161 -6.125 2.969; H -1.461 -6.275 3.404; H -2.680 -6.066 4.670; H -3.168 -3.775 3.837; H -1.487 -3.926 4.273; H -0.866 -4.231 1.852; H -2.554 -4.160 1.407"}}, {"species": "Sc(nPr)3", "name": "tripropylscandium", "formula": "C9H21Sc", "spin": "singlet", "starts_relaxed": {"by the learned potential": 56, "by DFT, until clearly higher": 2}, "in_PBE0-D3(BJ)": {"bonds_to_the_centre": [{"ligand": "nPr", "count": 3, "distances_Å": {"Sc–C": 2.189}, "bond_order": 0.71, "relaxed_force_constant_N_per_m": 158, "ligand's_intrinsic_charge_e": -0.42}], "angles_degrees": {"C–Sc–C": [118, 120, 122]}, "centre's_charge_e": {"intrinsic": 1.24, "Bader": 1.83}, "dipole_moment_D": 0.59, "highest_filled_level_eV": -5.83, "orbital_gap_eV": 5.34, "zero_point_energy_kJ_per_mol": 721.2, "entropy_at_298_K_J_per_mol_K": 518, "strongest_harmonic_infrared_bands_[cm⁻¹,km/mol]": [[548, 109], [569, 91], [2630, 143], [3041, 84], [3057, 73]], "atoms_Å": "Sc 0.000 0.000 0.000; C 1.115 -2.686 2.284; C 0.262 -2.345 1.072; C -0.929 -1.442 1.360; H 1.446 -1.774 2.785; H 2.003 -3.262 2.015; H 0.529 -3.266 2.999; H 0.998 -1.882 0.343; H -0.039 -3.257 0.550; H -1.879 -1.895 1.074; H -0.977 -1.184 2.420; C 0.841 -1.017 -2.575; C -0.642 -0.925 -2.226; C -1.047 0.496 -1.852; H 1.052 -0.409 -3.456; H 1.161 -2.042 -2.766; H 1.506 -0.620 -1.787; H -0.848 -1.623 -1.379; H -1.234 -1.374 -3.030; H -0.683 1.213 -2.591; H -2.133 0.593 -1.763; C 0.236 2.113 2.079; C 0.962 2.163 0.740; C 1.886 0.966 0.541; H -0.483 2.926 2.191; H -0.317 1.173 2.232; H 0.957 2.164 2.896; H 0.189 2.203 -0.075; H 1.448 3.136 0.618; H 2.432 0.732 1.457; H 2.606 1.146 -0.262"}}], "notes_on_the_results": {"remarks": ["The dimer is bridged by 2 nPr."]}, "run_times": ["search over shapes, conformers and spins, with the learned potential OrbMol-v2, 2 runs (31 to 62 atoms): 209 to 1,022 s each on 4 vCPUs (Intel Xeon).", "PBE0-D3(BJ) relaxations and vibrations, in the DFT code (62 atoms): 2,193 s on 32 vCPUs (AMD EPYC).", "single points in four functionals, with PBE0's charges and bond orders, in the DFT code (62 atoms): 605 s on 32 vCPUs (AMD EPYC).", "PBE0-D3(BJ) relaxations and vibrations, in the DFT code (31 atoms): 395 s on 16 vCPUs (AMD EPYC).", "single points in four functionals, with PBE0's charges and bond orders, in the DFT code (31 atoms): 151 s on 16 vCPUs (AMD EPYC)."]}